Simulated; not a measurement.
{"series": "Core levels of the products of the adsorption of AcOH on AlN(0001)", "what_changes": "how the surface is ended", "about": "These values are gathered from the members' own records, and the series may have further members that aren't given here. A pair of members is compared in the methods that have both. The methods disagree on it if two put it in opposite orders, each by more than any stated margin, and it's otherwise too close to tell if one is within that margin. Signs are counted likewise. A percentage is null where the mean size is within the margin. Agreement between methods doesn't show that they're right.", "quantities": [{"quantity": "O 1s binding energy from the clean face's vacuum level, in eV", "methods_and_checks": ["Plane-wave PAW DFT in VASP 6.6.1, as the difference of total energies with and without a core hole, corrected on a surface for the hole's periodic images. Each functional takes the same structure, which r²SCAN+rVV10 in our DFT code relaxed, mostly from a learned potential's proposal. Each element's binding energies are tied to one measured line, so the functionals' agreement on their size shows little, and it's their changes between members that test them. The runs have a frozen core, and on our test molecules r²SCAN's 2p shifts of Al, Si, P and S were on average 6 to 7% larger than all-electron PySCF's, by up to 0.6 eV, and some metals' were off by as large a share or more. A small shift whose initial- and final-state parts nearly cancel can be off by a larger one. A member with unlike atoms of an element gives the sort that its note names. Unless the quantity names an element, that atom can be of another element from one member to the next, as the one that binds comes first. Outside metals each face has its own zero, its vacuum level, so a change of binding energy between faces includes that of their potentials, and spectra wouldn't show it as it stands. Members can differ in their site and coverage, and their own records have the known errors."], "members": [{"member": "AlN(0001), with NH₂ on three in four of the top Al atoms and NH₃ on the rest", "note": "1s of O in C2H3O2 (which has no bond to the surface), bonded to C; its own record has a doubt; its sort is unchecked against measurements", "r²SCAN": 534.55, "HSE06": 534.49, "PBEsol": 534.68}, {"member": "AlN(0001), with OH on three in four of the top Al atoms and H₂O on the rest", "note": "1s of O in C2H3O2, bonded to C, and to Al of the surface; its own record has a doubt; its sort is unchecked against measurements", "r²SCAN": 537.33, "HSE06": 537.28, "PBEsol": 537.29}], "agreement": {"margin": 0.1, "all methods": {"on_each_member's_sign": {"agree": 2, "disagree": 0}, "on_each_pair's_order": {"agree": 1, "disagree": 0}}, "HSE06 against r²SCAN": {"on_each_member's_sign": {"agree": 2, "disagree": 0}, "on_each_pair's_order": {"agree": 1, "disagree": 0}, "mean_difference": -0.055, "mean_absolute_difference_as_percent_of_the_mean_size": 0.0, "mean_absolute_difference_in_changes_between_members_as_percent_of_their_mean_size": 0.4}, "PBEsol against r²SCAN": {"on_each_member's_sign": {"agree": 2, "disagree": 0}, "on_each_pair's_order": {"agree": 1, "disagree": 0}, "mean_difference": 0.045, "mean_absolute_difference_as_percent_of_the_mean_size": 0.0, "mean_absolute_difference_in_changes_between_members_as_percent_of_their_mean_size": 6.1}}}, {"quantity": "shift from free AcOH's O bonded to C, in eV", "methods_and_checks": ["Plane-wave PAW DFT in VASP 6.6.1, as the difference of total energies with and without a core hole, corrected on a surface for the hole's periodic images. Each functional takes the same structure, which r²SCAN+rVV10 in our DFT code relaxed, mostly from a learned potential's proposal. Each element's binding energies are tied to one measured line, so the functionals' agreement on their size shows little, and it's their changes between members that test them. The runs have a frozen core, and on our test molecules r²SCAN's 2p shifts of Al, Si, P and S were on average 6 to 7% larger than all-electron PySCF's, by up to 0.6 eV, and some metals' were off by as large a share or more. A small shift whose initial- and final-state parts nearly cancel can be off by a larger one. A member with unlike atoms of an element gives the sort that its note names. Unless the quantity names an element, that atom can be of another element from one member to the next, as the one that binds comes first. Outside metals each face has its own zero, its vacuum level, so a change of binding energy between faces includes that of their potentials, and spectra wouldn't show it as it stands. Members can differ in their site and coverage, and their own records have the known errors."], "members": [{"member": "AlN(0001), with NH₂ on three in four of the top Al atoms and NH₃ on the rest", "note": "1s of O in C2H3O2 (which has no bond to the surface), bonded to C; counted from free AcOH's O bonded to C; its own record has a doubt; its sort is unchecked against measurements", "r²SCAN": -3.64, "HSE06": -3.7, "PBEsol": -3.58}, {"member": "AlN(0001), with OH on three in four of the top Al atoms and H₂O on the rest", "note": "1s of O in C2H3O2, bonded to C, and to Al of the surface; counted from free AcOH's O bonded to C; its own record has a doubt; its sort is unchecked against measurements", "r²SCAN": -0.86, "HSE06": -0.92, "PBEsol": -0.97}], "agreement": {"margin": 0.1, "all methods": {"on_each_member's_sign": {"agree": 2, "disagree": 0}, "on_each_pair's_order": {"agree": 1, "disagree": 0}}, "HSE06 against r²SCAN": {"on_each_member's_sign": {"agree": 2, "disagree": 0}, "on_each_pair's_order": {"agree": 1, "disagree": 0}, "mean_difference": -0.06, "mean_absolute_difference_as_percent_of_the_mean_size": 2.7, "mean_absolute_difference_in_changes_between_members_as_percent_of_their_mean_size": 0.0}, "PBEsol against r²SCAN": {"on_each_member's_sign": {"agree": 2, "disagree": 0}, "on_each_pair's_order": {"agree": 1, "disagree": 0}, "mean_difference": -0.025, "mean_absolute_difference_as_percent_of_the_mean_size": 3.8, "mean_absolute_difference_in_changes_between_members_as_percent_of_their_mean_size": 6.1}}}, {"quantity": "C 1s binding energy from the clean face's vacuum level, in eV", "methods_and_checks": ["Plane-wave PAW DFT in VASP 6.6.1, as the difference of total energies with and without a core hole, corrected on a surface for the hole's periodic images. Each functional takes the same structure, which r²SCAN+rVV10 in our DFT code relaxed, mostly from a learned potential's proposal. Each element's binding energies are tied to one measured line, so the functionals' agreement on their size shows little, and it's their changes between members that test them. The runs have a frozen core, and on our test molecules r²SCAN's 2p shifts of Al, Si, P and S were on average 6 to 7% larger than all-electron PySCF's, by up to 0.6 eV, and some metals' were off by as large a share or more. A small shift whose initial- and final-state parts nearly cancel can be off by a larger one. A member with unlike atoms of an element gives the sort that its note names. Unless the quantity names an element, that atom can be of another element from one member to the next, as the one that binds comes first. Outside metals each face has its own zero, its vacuum level, so a change of binding energy between faces includes that of their potentials, and spectra wouldn't show it as it stands. Members can differ in their site and coverage, and their own records have the known errors."], "members": [{"member": "AlN(0001), with NH₂ on three in four of the top Al atoms and NH₃ on the rest", "note": "1s of C in C2H3O2 (which has no bond to the surface), bonded to 2 O and C; its own record has a doubt; its sort is unchecked against measurements", "r²SCAN": 291.62, "HSE06": 291.82, "PBEsol": 291.57}, {"member": "AlN(0001), with OH on three in four of the top Al atoms and H₂O on the rest", "note": "1s of C in C2H3O2, bonded to 2 O and C; its own record has a doubt; its sort is unchecked against measurements. Its energy was slow to settle, probably as electrons drifted into a level that the hole pulls down, so every functional's value may include some or all of that transfer.", "r²SCAN": 294.0, "HSE06": 294.27, "PBEsol": 293.79}], "agreement": {"margin": 0.1, "all methods": {"on_each_member's_sign": {"agree": 2, "disagree": 0}, "on_each_pair's_order": {"agree": 1, "disagree": 0}}, "HSE06 against r²SCAN": {"on_each_member's_sign": {"agree": 2, "disagree": 0}, "on_each_pair's_order": {"agree": 1, "disagree": 0}, "mean_difference": 0.235, "mean_absolute_difference_as_percent_of_the_mean_size": 0.1, "mean_absolute_difference_in_changes_between_members_as_percent_of_their_mean_size": 2.9}, "PBEsol against r²SCAN": {"on_each_member's_sign": {"agree": 2, "disagree": 0}, "on_each_pair's_order": {"agree": 1, "disagree": 0}, "mean_difference": -0.13, "mean_absolute_difference_as_percent_of_the_mean_size": 0.0, "mean_absolute_difference_in_changes_between_members_as_percent_of_their_mean_size": 6.7}}}, {"quantity": "shift from free AcOH's C bonded to 2 O and C, in eV", "methods_and_checks": ["Plane-wave PAW DFT in VASP 6.6.1, as the difference of total energies with and without a core hole, corrected on a surface for the hole's periodic images. Each functional takes the same structure, which r²SCAN+rVV10 in our DFT code relaxed, mostly from a learned potential's proposal. Each element's binding energies are tied to one measured line, so the functionals' agreement on their size shows little, and it's their changes between members that test them. The runs have a frozen core, and on our test molecules r²SCAN's 2p shifts of Al, Si, P and S were on average 6 to 7% larger than all-electron PySCF's, by up to 0.6 eV, and some metals' were off by as large a share or more. A small shift whose initial- and final-state parts nearly cancel can be off by a larger one. A member with unlike atoms of an element gives the sort that its note names. Unless the quantity names an element, that atom can be of another element from one member to the next, as the one that binds comes first. Outside metals each face has its own zero, its vacuum level, so a change of binding energy between faces includes that of their potentials, and spectra wouldn't show it as it stands. Members can differ in their site and coverage, and their own records have the known errors."], "members": [{"member": "AlN(0001), with NH₂ on three in four of the top Al atoms and NH₃ on the rest", "note": "1s of C in C2H3O2 (which has no bond to the surface), bonded to 2 O and C; counted from free AcOH's C bonded to 2 O and C; its own record has a doubt; its sort is unchecked against measurements", "r²SCAN": -3.64, "HSE06": -3.65, "PBEsol": -3.59}, {"member": "AlN(0001), with OH on three in four of the top Al atoms and H₂O on the rest", "note": "1s of C in C2H3O2, bonded to 2 O and C; counted from free AcOH's C bonded to 2 O and C; its own record has a doubt; its sort is unchecked against measurements. Its energy was slow to settle, probably as electrons drifted into a level that the hole pulls down, so every functional's value may include some or all of that transfer.", "r²SCAN": -1.26, "HSE06": -1.21, "PBEsol": -1.38}], "agreement": {"margin": 0.1, "all methods": {"on_each_member's_sign": {"agree": 2, "disagree": 0}, "on_each_pair's_order": {"agree": 1, "disagree": 0}}, "HSE06 against r²SCAN": {"on_each_member's_sign": {"agree": 2, "disagree": 0}, "on_each_pair's_order": {"agree": 1, "disagree": 0}, "mean_difference": 0.02, "mean_absolute_difference_as_percent_of_the_mean_size": 1.2, "mean_absolute_difference_in_changes_between_members_as_percent_of_their_mean_size": 2.5}, "PBEsol against r²SCAN": {"on_each_member's_sign": {"agree": 2, "disagree": 0}, "on_each_pair's_order": {"agree": 1, "disagree": 0}, "mean_difference": -0.035, "mean_absolute_difference_as_percent_of_the_mean_size": 3.5, "mean_absolute_difference_in_changes_between_members_as_percent_of_their_mean_size": 7.1}}}, {"quantity": "shift from free AcOH's C bonded to 3 H and C, in eV", "methods_and_checks": ["Plane-wave PAW DFT in VASP 6.6.1, as the difference of total energies with and without a core hole, corrected on a surface for the hole's periodic images. Each functional takes the same structure, which r²SCAN+rVV10 in our DFT code relaxed, mostly from a learned potential's proposal. Each element's binding energies are tied to one measured line, so the functionals' agreement on their size shows little, and it's their changes between members that test them. The runs have a frozen core, and on our test molecules r²SCAN's 2p shifts of Al, Si, P and S were on average 6 to 7% larger than all-electron PySCF's, by up to 0.6 eV, and some metals' were off by as large a share or more. A small shift whose initial- and final-state parts nearly cancel can be off by a larger one. A member with unlike atoms of an element gives the sort that its note names. Unless the quantity names an element, that atom can be of another element from one member to the next, as the one that binds comes first. Outside metals each face has its own zero, its vacuum level, so a change of binding energy between faces includes that of their potentials, and spectra wouldn't show it as it stands. Members can differ in their site and coverage, and their own records have the known errors."], "members": [{"member": "AlN(0001), with NH₂ on three in four of the top Al atoms and NH₃ on the rest", "note": "1s of C in C2H3O2 (which has no bond to the surface), bonded to 3 H and C; counted from free AcOH's C bonded to 3 H and C; its own record has a doubt; its sort is unchecked against measurements", "r²SCAN": -2.83, "HSE06": -2.83, "PBEsol": -2.79}, {"member": "AlN(0001), with OH on three in four of the top Al atoms and H₂O on the rest", "note": "1s of C in C2H3O2, bonded to 3 H and C; counted from free AcOH's C bonded to 3 H and C; its own record has a doubt; its sort is unchecked against measurements", "r²SCAN": -1.5, "HSE06": -1.49, "PBEsol": -1.57}], "agreement": {"margin": 0.1, "all methods": {"on_each_member's_sign": {"agree": 2, "disagree": 0}, "on_each_pair's_order": {"agree": 1, "disagree": 0}}, "HSE06 against r²SCAN": {"on_each_member's_sign": {"agree": 2, "disagree": 0}, "on_each_pair's_order": {"agree": 1, "disagree": 0}, "mean_difference": 0.005, "mean_absolute_difference_as_percent_of_the_mean_size": 0.2, "mean_absolute_difference_in_changes_between_members_as_percent_of_their_mean_size": 0.8}, "PBEsol against r²SCAN": {"on_each_member's_sign": {"agree": 2, "disagree": 0}, "on_each_pair's_order": {"agree": 1, "disagree": 0}, "mean_difference": -0.015, "mean_absolute_difference_as_percent_of_the_mean_size": 2.5, "mean_absolute_difference_in_changes_between_members_as_percent_of_their_mean_size": 8.3}}}, {"quantity": "shift from the substrate's own line, of a surface atom that the species has changed, in eV", "methods_and_checks": ["Plane-wave PAW DFT in VASP 6.6.1, as the difference of total energies with and without a core hole, corrected on a surface for the hole's periodic images. Each functional takes the same structure, which r²SCAN+rVV10 in our DFT code relaxed, mostly from a learned potential's proposal. Each element's binding energies are tied to one measured line, so the functionals' agreement on their size shows little, and it's their changes between members that test them. The runs have a frozen core, and on our test molecules r²SCAN's 2p shifts of Al, Si, P and S were on average 6 to 7% larger than all-electron PySCF's, by up to 0.6 eV, and some metals' were off by as large a share or more. A small shift whose initial- and final-state parts nearly cancel can be off by a larger one. A member with unlike atoms of an element gives the sort that its note names. Unless the quantity names an element, that atom can be of another element from one member to the next, as the one that binds comes first. Outside metals each face has its own zero, its vacuum level, so a change of binding energy between faces includes that of their potentials, and spectra wouldn't show it as it stands. Members can differ in their site and coverage, and their own records have the known errors."], "members": [{"member": "AlN(0001), with NH₂ on three in four of the top Al atoms and NH₃ on the rest", "note": "1s of surface N bonded to 3 H and Al; its own record has a doubt; its sort is unchecked against measurements. Its polar slab has a field that, by a PBEsol test of one ending, lowers the top's lines against the substrate's own by roughly 0.55 eV, which can be most of a shift.", "r²SCAN": 2.29, "HSE06": 2.26, "PBEsol": 2.05}, {"member": "AlN(0001), with OH on three in four of the top Al atoms and H₂O on the rest", "note": "2p3/2 of surface Al bonded to 3 N, and to O of the species; its own record has a doubt; its sort is unchecked against measurements. Its polar slab has a field that, by a PBEsol test of one ending, lowers the top's lines against the substrate's own by roughly 0.55 eV, which can be most of a shift.", "r²SCAN": 0.17, "HSE06": 0.18, "PBEsol": 0.16}], "agreement": {"margin": 0.1, "all methods": {"on_each_member's_sign": {"agree": 2, "disagree": 0}, "on_each_pair's_order": {"agree": 1, "disagree": 0}}, "HSE06 against r²SCAN": {"on_each_member's_sign": {"agree": 2, "disagree": 0}, "on_each_pair's_order": {"agree": 1, "disagree": 0}, "mean_difference": -0.01, "mean_absolute_difference_as_percent_of_the_mean_size": 1.6, "mean_absolute_difference_in_changes_between_members_as_percent_of_their_mean_size": 1.9}, "PBEsol against r²SCAN": {"on_each_member's_sign": {"agree": 2, "disagree": 0}, "on_each_pair's_order": {"agree": 1, "disagree": 0}, "mean_difference": -0.125, "mean_absolute_difference_as_percent_of_the_mean_size": 10.2, "mean_absolute_difference_in_changes_between_members_as_percent_of_their_mean_size": 10.8}}}]}